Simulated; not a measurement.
{"formula": "Sc2O3", "space_group": "Ia-3", "property": "the elastic constants, and the bulk, shear and Young's moduli, in a hybrid", "method": {"name": "small strains in a hybrid, starting from the crystal as relaxed in r²SCAN0", "program": "dft", "run_in": "r²SCAN0", "as_run": ["The DFT code strained the relaxed crystal in r²SCAN0. Its stresses are corrected for a coarse k-mesh by runs of r²SCAN."], "in_general": "The crystal is strained slightly along each independent direction, in the hybrid that relaxed it and its own magnetic order. Each cell's atoms are relaxed on a coarse k-mesh, and r²SCAN's change of stress on a fine one corrects for that, except in a magnetic or correlated insulator, or where a strain nearly closes r²SCAN's gap. The moduli are Hill's means at 0 K. The DFT code relaxes the crystal and each strained cell's atoms, and gives the stresses. Our own scripts combine them and fit the constants."}, "notes": ["The DFT code strained the relaxed crystal in r²SCAN0. Its stresses are corrected for a coarse k-mesh by runs of r²SCAN."], "values": {"bulk_modulus_in_GPa": 192, "shear_modulus_in_GPa": 93, "Young's_modulus_in_GPa": 241}, "structure": {"cell": {"a": 9.797}, "sites": [["Sc", "8a", 0, 0, 0], ["Sc", "24d", 0.2858, 0, 0.25], ["O", "48e", 0.0956, 0.1413, 0.6313]], "relaxed_in": "r²SCAN0", "starting_structure": "a measured one from the Crystallography Open Database"}, "notes_on_the_results": {"notes": ["Elastic constants in GPa (atoms relaxed under strains of about 1%): C₁₁ = 305, C₁₂ = 136, C₄₄ = 99.8.", "A polycrystal, by Hill's mean: bulk modulus 192 GPa, shear modulus 93.3 GPa, Young's modulus 241 GPa, Poisson's ratio 0.29.", "Held at the hybrid's lattice and not its own, and with its atoms relaxed, r²SCAN gives a bulk modulus of 191 GPa and a shear modulus of 87.7 GPa."]}, "run_times": {"this_calculation": ["r²SCAN relaxation in a fixed cell for the elastic constants, 3 runs (40 atoms, 4×4×4 k-mesh, 5 steps): 43 s to 1.9 min each on 16 vCPUs, summing to 3.6 min.", "r²SCAN0 relaxation in a fixed cell for the elastic constants, 2 runs (40 atoms, 2×2×2 k-mesh, 4 steps): 13 to 14 min each on 16 vCPUs (Intel Xeon).", "r²SCAN single point for the elastic constants, 2 runs (40 atoms, 2×2×2 k-mesh): 11 s each on 4 vCPUs (AMD EPYC).", "r²SCAN single point for the elastic constants, 2 runs (40 atoms, 4×4×4 k-mesh): 10 to 12 s each on 16 vCPUs (AMD EPYC).", "Together these used 8.2 vCPU-hours."]}}